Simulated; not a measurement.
{"formula": "Ni2Pt", "space_group": "Immm", "property": "magnetic ground state among collinear orders", "method": {"name": "r²SCAN", "program": "dft", "known_error": "On metals of V to Ni other than oxides and halides in our tests, it told rightly whether a magnet has a net moment or is an antiferromagnet in 82 of 96, made strong magnets' net moments 14% too large on average, and gave moments to 13 of 22 that have no magnetic order. Its competing phases and elements may have used any of our builds. Put on one zero, their energies agreed within 0.13 meV per atom in nine of ten, but about one magnetic run in fifty ended in another state."}, "notes": ["The moments are spins alone, and a site's is that within a sphere whose radius is about 0.4 of its atom's shortest bond.", "The values with spin–orbit coupling rest on a further run, with no atom moved and the spins started along c. All the others leave it out.", "Moments that are too large can reverse the polarisation's sign, as they do in iron.", "In our tests r²SCAN made most magnetic metals' net moments too large, a few by over half. A weak moment can be several times too large, and even a large one may not be real."], "caution": "Some of these results are doubtful; see the notes after them.", "structure": {"cell": {"a": 2.66, "b": 3.577, "c": 7.769}, "sites": [["Ni", "4i", 0, 0, 0.3293], ["Pt", "2a", 0, 0, 0]], "relaxed_in": "r²SCAN", "starting_structure": "a calculated one from the Alexandria database"}, "values": {"magnetic_order": "ferromagnetic", "kind_of_order_is_decided_in_this_method": true, "net_moment_μB_per_formula_unit": 2.02, "magnetisation_T": 0.64, "site_moments_μB": {"Ni": 0.9, "Pt": 0.38}, "spin_polarisation_at_fermi_level_percent": -74, "with_spin_orbit": {"sizes_of_spin_moments_μB": {"Ni": 0.88, "Pt": 0.38}, "net_spin_moment_μB_per_formula_unit": 1.99}, "without_it_on_the_same_k_points": {"sizes_of_spin_moments_μB": {"Ni": 0.9, "Pt": 0.38}, "net_spin_moment_μB_per_formula_unit": 2.03}, "list_of_orders": [{"order": "parallel spins", "energy_meV_per_magnetic_atom": 0}, {"order": "spins opposed in none of the Ni–Ni pairs at 2.54 Å and 1/3 at 2.66 Å (no moment on Pt)", "energy_meV_per_magnetic_atom": 76}, {"order": "spins opposed in half of the Ni–Ni pairs at 2.54 Å and 1/3 at 2.66 Å (0.1 μB on Pt)", "energy_meV_per_magnetic_atom": 87}, {"order": "spins opposed in half of the Ni–Ni pairs at 2.54 Å and none at 2.66 Å (no moment on Pt)", "energy_meV_per_magnetic_atom": 92}, {"order": "spins opposed in all of the Ni–Ni pairs at 2.54 Å and none at 2.66 Å (0.7 μB on Ni and 0.2 μB on Pt)", "energy_meV_per_magnetic_atom": 100}]}, "ground_state": {"method": "r²SCAN", "program": "dft", "energy_above_hull_meV_per_atom": 15}, "notes_on_the_results": {"notes": ["By their coarse meshes of k-points, the list's energies can be several meV off.", "The polarisation is averaged over about 0.1 eV, and is negative since it favours the minority spin.", "Another structure of this formula, one from Alexandria in space group Cmcm, lies 8 meV per atom below the crystal.", "This is the lowest state found from 15 collinear starts. The list's distances and energies, per Ni, are from rougher runs with fewer k-points, on the structure relaxed from parallel spins. With the two compared states relaxed and with the full k-points, the best other state lies 69 meV per Ni higher. The list leaves out further states, from +97 up."]}}